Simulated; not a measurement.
{"formula": "Mg2Pd8Ag", "space_group": "C2/m", "property": "optical response and colour of a metal", "method": {"name": "r²SCAN", "program": "dft", "known_error": "In our tests on 21 metals, its reflectance near 633 nm missed the measured one by 4 percentage points in the median, but by 19 to 28 in copper, TiN and AuAl₂, and in an earlier test by 38 in VN."}, "notes": ["The spectrum is that of independent particles, without local fields or spin–orbit coupling. The free electrons' damping isn't calculated, but taken as 0.1 eV. The transitions between bands are smeared by 0.1 eV, and their lifetimes, which would smooth peaks and dips, are left out.", "A reflectance is a flat surface's at normal incidence, and the colour is that of its mirror reflection in daylight. They and ε are means over polarisations. The film is free-standing and has that mean ε, and the sunlight is AM1.5G. The sphere is far smaller than the wavelength, and a value for a range is a mean over photon energy.", "The lowest plasmon is taken as the first energy at which ε₁ rises through zero with an ε₂ under 2, or under 5 if that zero is sharp."], "structure": {"cell": {"a": 14.039, "b": 3.987, "c": 6.302, "beta": 106.99}, "sites": [["Mg", "4i", 0.2757, 0, 0.3483], ["Pd", "4i", 0.0952, 0, 0.4585], ["Pd", "4i", 0.1807, 0, 0.9096], ["Pd", "4i", 0.3581, 0, 0.8065], ["Pd", "4i", 0.4551, 0, 0.2754], ["Ag", "2a", 0, 0, 0]], "relaxed_in": "r²SCAN", "starting_structure": "a calculated one from the Alexandria database"}, "values": {"unscreened_plasma_energy_of_free_electrons_eV": 3.88, "least_unscreened_plasma_energy_over_polarisations_eV": 3.66, "polarisation_of_plasmon_and_onset": "none, as they are those of the mean ε", "lowest_plasmon_eV": null, "interband_onset_eV": null, "reflectance_percent": {"450 nm": 55, "550 nm": 61, "633 nm": 63, "650 nm": 63}, "permittivity_at_633_nm": {"ε1": -8.4, "ε2": 19}, "interband_ε2": {"0.5 eV": 80, "0.75 eV": 59, "1 eV": 44, "1.25 eV": 32, "1.5 eV": 25, "2 eV": 18, "3 eV": 10, "5 eV": 5.2}, "plasmonic_quality_−ε1/ε2_at_633_nm": 0.44, "colour_CIELAB": {"L*": 82, "a*": 0, "b*": 5, "C*": 5}, "sunlight_absorbed_by_an_opaque_piece_percent": 35, "daylight_through_a_10_nm_film_percent": 26, "width_of_hyperbolic_range_eV": 0.0, "absorption_of_a_small_sphere_in_water_um2_per_um3": {"400 to 700 nm": 19, "700 to 1350 nm": 4.6}, "mean_interband_ε2_from_800_to_2500_nm": 46}, "ground_state": {"method": "r²SCAN", "program": "dft", "energy_above_hull_meV_per_atom": 27, "magnetic_order": "none"}, "notes_on_the_results": {"notes": ["The free electrons' plasma energy is 3.88 eV (4.1 at 48° from c, 3.9 along b and 3.7 at 31° from a). The mean ε₁ first rises through zero at 7.22 eV, but with an ε₂ of 2.1 that is too damped to count as a plasmon. With such a loss a zero counts only if its width is under a fifth of its energy, and this one's width is 4.19 eV. The mean ε has no plasmon up to 24 eV.", "The mean ε₂ of the transitions between bands is already over 1 at 0.3 eV, the lowest energy that is looked at, so no onset is given.", "At 633 nm, depending on the polarisation, the reflectance runs from 62 to 65%, a contrast of 4 points by the unrounded values.", "The absorption of a small sphere of it in water has no strong, clear peak between 0.5 and 5 eV, but rises to 98 μm² per μm³ by 5 eV. The sphere's plasmon needs ε₁ near −3.5 and a small ε₂.", "From 7.17 eV to 7.28 eV, ε₁ is negative for one polarisation and positive for another. But to count as hyperbolic it has to be larger in size than ε₂ in both, and no such range is 0.05 eV wide. Within that stretch it comes nearest at 7.23 eV, where ε is −0.07 + 2.0i at 29° from a and 0.07 + 2.2i at 12° from c."]}, "run_times": {"this_property": ["r²SCAN single point with independent-particle optics (11 atoms, 392 k-points, 196-point k-mesh for the optics, 185 bands, k·p interpolation between the k-points): 64 s on 16 vCPUs (AMD EPYC)."]}}